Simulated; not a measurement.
{"formula": "CaGa2O4", "space_group": "Pbcm", "property": "electric field gradients and quadrupole couplings", "method": {"name": "r²SCAN", "program": "dft", "known_error": "In our tests on 74 crystals, 83 quadrupole couplings of various elements lay typically 10% from the measured ones, and within 25% four times in five, though small ones can be far off."}, "notes": ["The gradients are for atoms at rest. Vzz is the tensor's principal value of largest size. A coupling is the size of eQVzz/h, for the isotope's tabulated quadrupole moment Q (Stone, IAEA, INDC(NDS)-0833, 2021). A site's number counts its element's sites in the structure's order.", "The remaining notes are on the crystal's structure and ground state.", "The gap in r²SCAN is typically 20 to 30% too narrow, by our tests."], "caution": "Some of these results are doubtful; see the notes after them.", "structure": {"cell": {"a": 3.399, "b": 10.485, "c": 9.242}, "sites": [["Ca", "4d", 0.1665, 0.1495, 0.25], ["Ga", "8e", 0.48, 0.6135, 0.5722], ["O", "4c", 0.2242, 0.25, 0], ["O", "4d", 0.3057, 0.8253, 0.25], ["O", "8e", 0.2948, 0.5476, 0.1039]], "relaxed_in": "r²SCAN", "starting_structure": "a calculated one from the Alexandria database"}, "values": {"sites": {"Ca": {"Vzz_1e21_V_per_m2": 2.26, "asymmetry": 0.48, "isotope": "43Ca", "quadrupole_coupling_size_MHz": 2.23, "highest_NQR_line_MHz": 0.466}, "Ga": {"Vzz_1e21_V_per_m2": 11.5, "asymmetry": 0.34, "Vzz_axis": "at 73° to its shortest bond (to O)", "isotope": "69Ga", "quadrupole_coupling_size_MHz": 47.5, "highest_NQR_line_MHz": 24.2}, "O1": {"Vzz_1e21_V_per_m2": -6.95, "asymmetry": 1.0, "isotope": "17O", "quadrupole_coupling_size_MHz": 4.3, "highest_NQR_line_MHz": 1.14}, "O2": {"Vzz_1e21_V_per_m2": 8.17, "asymmetry": 0.43, "isotope": "17O", "quadrupole_coupling_size_MHz": 5.06, "highest_NQR_line_MHz": 1.47}, "O3": {"Vzz_1e21_V_per_m2": 5.63, "asymmetry": 0.72, "isotope": "17O", "quadrupole_coupling_size_MHz": 3.49, "highest_NQR_line_MHz": 0.966}}}, "ground_state": {"method": "r²SCAN", "program": "dft", "energy_above_hull_meV_per_atom": 77, "magnetic_order": "none"}, "notes_on_the_results": {"notes": ["By Löwdin's projections, Ga's p orbital along the axis of Vzz holds 0.39 electrons, and the two across it 0.44 each on average. These counts move charge from anions to cations, so they compare only between sites with like neighbours, and to about 0.03 electron. In our tests an imbalance of under 0.2 electron followed the gradient poorly.", "Where the asymmetry is near 1, Vzz's sign and axis say little.", "The remaining notes are on the crystal's structure and ground state.", "The crystal lies 77 meV per atom above another structure of this formula, a measured one (COD 2002270) in space group Pna2_1."]}, "run_times": {"this_property": ["r²SCAN single point with electric field gradients (28 atoms, 126 k-points): 15 s on 16 vCPUs (Intel Xeon).", "r²SCAN single point (28 atoms, 126 k-points): 23 s on 16 vCPUs (Intel Xeon).", "Together these used 10 vCPU-minutes."]}}